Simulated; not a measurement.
{"material": "ScCu₂Ga on Cd₂SeTe(001)", "family": "metallic compounds on III–V and II–VI semiconductors", "design": {"semiconductor": "Cd2SeTe", "face": "(001)", "contact": "ScCu2Ga"}, "name": "ScCu₂Ga on Cd₂SeTe(001)", "semiconductor": "Cd2SeTe", "semiconductor_face": "(001)", "contact": "ScCu2Ga", "contact_structure": "relaxed from COD 1524876", "contact_space_group": "Fm-3m", "spin": "none, so any magnetic order is left out", "terminating_element": null, "segregated_element": null, "method": "Periodic cells of alternating semiconductor and contact, each with two interfaces and its own orientation of the contact, which takes the strain. The learned potential PET-MAD chose each cell's endings and arrangement. Our DFT code then relaxed all but the semiconductor's middle in r²SCAN (PAW, 480 eV). A barrier joins r²SCAN's Fermi level to the bulk's HSE06 band edges through the electrostatic potential in that middle, with spin–orbit coupling in the valence edge. It and the interface energy are means of the cell's two interfaces. The interface energy is against the bulk semiconductor and the strained contact, whose strain energy is the learned potential's, at the chemical potentials given, which are in the middle of any range that is left free, and against the pure element for any added atoms. That with no reservoir has each cell at the potentials that favour it least, of those that the two crystals allow with the difference between the two mixed elements held as given. A relaxation has settled once its forces are under 0.12 eV/Å and the next step promises under 0.03 eV, or once they are under 0.35 eV/Å and two steps have gained under 0.03 eV.", "check_against_measurements": {"summary": "This method failed its comparison with measurements on such contacts. Against 47 published barriers of cleanly laid contacts on III–V crystals, nearly all pure metals and two on an antimony-covered face, it was 0.30 eV off (root mean square), and 0.19 eV too low on average. The difference between two contacts on one crystal was 0.22 eV off, which is worse than the 0.17 eV of predicting none, though the difference between two semiconductors under one metal did beat that. These compounds, the ordered alloys and interface energies are unchecked. So these values are this method's, and aren't known to be a real contact's.", "properties": {}}, "notes": ["every interface is clean and at 0 K; the search lets the outer 3 to 4 Å of each crystal mix, which for a reactive metal can take up most or all of the contact, as that may be only 11 Å thick", "the search is short and can miss the lowest arrangement, and the barriers have no image lowering or band bending", "the k-mesh is shifted to leave out the zone's centre, so states at a band's very edge aren't sampled; a negative barrier means that the Fermi level lies in the band, and its size is rough", "VASP supplied the band edges' small steps from the k-mesh to the true extrema, and the spin–orbit shift", "the two mixed elements' chemical potentials differ as the energies of formation of CdSe and CdTe do, or as nearly as the contact allows", "Cd₂SeTe is an ordered crystal, which stands for the alloy with equal parts", "a parent compound's calculated gap is 0.2 to 0.4 eV too narrow, so this crystal's is probably narrower than the real alloy's", "the comparison with measurements above has no II–VI crystal; in a separate one, electron barriers on ZnS, ZnTe and CdTe were nearly 0.4 eV too low"], "caution": "Some of these results are doubtful; see the notes after them.", "electron_barrier_eV": -0.3, "hole_barrier_eV": 1.4, "hse06_band_gap_eV": 1.1, "interface_energy_J_per_m2": -0.24, "interface_energy_with_no_reservoir_J_per_m2": 0.63, "values_are": "means over the cells", "cells_without_a_result": 0, "barrier_standard_error_eV": 0.1, "barrier_standard_error_is": "from the difference between a cell's two interfaces", "chemical_potentials_against_the_elements_eV": {"Cd": -0.55, "Se": -0.95, "Te": -0.55, "Sc": -0.55, "Cu": -0.27, "Ga": -0.55}, "cells": [{"contact_face": "(100)", "contact_strains_percent": [3.8, 3.8], "area_angstrom2": 40.5, "formula": "Cd16Cu16Ga9Sc11Se12Te8", "electron_barrier_eV": -0.26, "hole_barrier_eV": 1.36, "interface_energy_J_per_m2": -0.34, "rough_electron_barriers_at_the_semiconductors_upper_and_lower_faces_from_the_field_in_its_middle_eV": [-0.19, -0.32], "k_mesh": [4, 4, 1], "largest_force_eV_per_angstrom": 0.062, "relaxation_settled": true, "thickest_mixed_layer_angstrom": 2.0, "contact_atoms": 36, "contact_atoms_over_3.6_angstrom_from_the_semiconductors": 22, "structure_from_the_learned_potential": {"lattice_angstrom": [[4.5, 4.501, 0.0], [-4.5, 4.501, 0.0], [0.579, 2.799, 41.946]], "species": ["Sc", "Sc", "Ga", "Ga", "Cu", "Cu", "Cu", "Cu", "Ga", "Ga", "Sc", "Sc", "Se", "Cd", "Se", "Se", "Sc", "Cd", "Te", "Te", "Cd", "Cd", "Se", "Se", "Cd", "Cd", "Te", "Te", "Cd", "Cd", "Se", "Se", "Cd", "Cd", "Te", "Te", "Cd", "Cd", "Se", "Se", "Cd", "Cd", "Te", "Te", "Cd", "Cd", "Se", "Se", "Sc", "Sc", "Ga", "Se", "Cu", "Cu", "Cu", "Cu", "Ga", "Ga", "Sc", "Sc", "Cu", "Cu", "Cu", "Cu", "Sc", "Sc", "Ga", "Ga", "Cu", "Cu", "Cu", "Cu"], "cartesian_positions_angstrom": [[-0.643, 2.387, -19.875], [-0.516, 6.84, -19.837], [1.663, 4.533, -19.834], [-2.798, 4.531, -19.79], [1.642, 2.246, -18.485], [3.844, 4.642, -18.34], [-0.468, 4.662, -18.229], [1.604, 6.396, -18.084], [-0.718, 2.427, -17.194], [-0.603, 6.913, -17.054], [-2.854, 4.656, -16.62], [1.685, 4.119, -16.43], [0.426, 2.018, -15.148], [0.466, 6.841, -14.687], [-2.045, 4.241, -13.981], [2.178, 4.746, -13.871], [2.057, 2.222, -13.14], [-2.09, 2.296, -12.134], [-0.211, 6.772, -11.107], [0.317, 2.237, -10.85], [-0.013, 4.589, -9.287], [-0.021, 8.92, -9.248], [2.232, 4.52, -7.825], [-2.252, 4.481, -7.831], [-2.25, 6.751, -6.324], [2.25, 6.751, -6.324], [0.0, 6.751, -4.631], [0.0, 2.25, -4.631], [0.0, 0.0, -2.94], [0.0, 4.501, -2.94], [2.25, 4.501, -1.47], [-2.25, 4.501, -1.47], [-2.25, 6.751, 0.0], [2.25, 6.751, 0.0], [0.0, 6.751, 1.693], [0.0, 2.25, 1.693], [0.0, 0.0, 3.384], [0.0, 4.501, 3.384], [2.25, 4.501, 4.854], [-2.25, 4.501, 4.854], [-2.25, 6.751, 6.324], [2.25, 6.751, 6.324], [-0.0, 6.766, 8.034], [-0.001, 2.209, 8.039], [0.007, 4.48, 9.656], [-4.497, 4.475, 9.764], [2.206, 4.622, 11.217], [-2.201, 4.627, 11.214], [-2.216, 2.519, 12.943], [2.233, 2.501, 12.924], [0.014, 5.329, 13.471], [0.002, 1.076, 13.576], [-0.007, 7.568, 14.648], [0.008, 3.207, 14.818], [-2.115, 4.812, 14.837], [2.132, 4.796, 14.835], [-2.296, 2.794, 16.209], [2.317, 2.781, 16.215], [0.008, 0.746, 16.267], [0.007, 5.371, 16.311], [0.028, 3.051, 17.571], [0.017, 7.56, 17.801], [-2.262, 5.03, 17.712], [2.27, 5.018, 17.675], [2.229, 2.826, 19.181], [-2.185, 2.79, 19.155], [0.026, 5.134, 19.188], [-0.011, 0.709, 19.189], [2.261, 5.059, 20.705], [-2.261, 5.055, 20.584], [0.032, 7.434, 20.598], [0.017, 2.906, 20.731]]}, "structure_relaxed_in_r2scan": {"lattice_angstrom": [[4.5, 4.501, 0.0], [-4.5, 4.501, 0.0], [0.569, 2.823, 41.846]], "species": ["Sc", "Sc", "Ga", "Ga", "Cu", "Cu", "Cu", "Cu", "Ga", "Ga", "Sc", "Sc", "Se", "Cd", "Se", "Se", "Sc", "Cd", "Te", "Te", "Cd", "Cd", "Se", "Se", "Cd", "Cd", "Te", "Te", "Cd", "Cd", "Se", "Se", "Cd", "Cd", "Te", "Te", "Cd", "Cd", "Se", "Se", "Cd", "Cd", "Te", "Te", "Cd", "Cd", "Se", "Se", "Sc", "Sc", "Ga", "Se", "Cu", "Cu", "Cu", "Cu", "Ga", "Ga", "Sc", "Sc", "Cu", "Cu", "Cu", "Cu", "Sc", "Sc", "Ga", "Ga", "Cu", "Cu", "Cu", "Cu"], "cartesian_positions_angstrom": [[-0.655, 2.421, -19.842], [-0.529, 6.861, -19.821], [1.664, 4.515, -19.802], [-2.802, 4.49, -19.773], [1.649, 2.181, -18.455], [3.85, 4.694, -18.344], [-0.503, 4.709, -18.229], [1.616, 6.434, -18.092], [-0.707, 2.477, -17.179], [-0.593, 6.948, -17.064], [-2.876, 4.595, -16.627], [1.623, 4.186, -16.464], [0.48, 2.009, -15.172], [0.413, 6.845, -14.652], [-2.035, 4.228, -13.974], [2.153, 4.732, -13.875], [2.069, 2.217, -13.164], [-2.053, 2.281, -12.179], [-0.167, 6.767, -11.082], [0.322, 2.232, -10.824], [-0.012, 4.586, -9.289], [-0.018, 8.913, -9.25], [2.237, 4.518, -7.791], [-2.246, 4.482, -7.795], [-2.25, 6.751, -6.324], [2.25, 6.751, -6.324], [0.0, 6.751, -4.631], [0.0, 2.25, -4.631], [0.0, 0.0, -2.94], [0.0, 4.501, -2.94], [2.25, 4.501, -1.47], [-2.25, 4.501, -1.47], [-2.25, 6.751, 0.0], [2.25, 6.751, 0.0], [0.0, 6.751, 1.693], [0.0, 2.25, 1.693], [0.0, 0.0, 3.384], [0.0, 4.501, 3.384], [2.25, 4.501, 4.854], [-2.25, 4.501, 4.854], [-2.25, 6.751, 6.324], [2.25, 6.751, 6.324], [0.0, 6.763, 8.021], [0.0, 2.2, 8.025], [0.004, 4.474, 9.667], [-4.495, 4.466, 9.804], [2.186, 4.604, 11.231], [-2.178, 4.606, 11.231], [-2.246, 2.47, 12.977], [2.258, 2.476, 12.987], [0.009, 5.334, 13.54], [0.005, 1.162, 13.551], [0.011, 7.661, 14.58], [0.004, 3.212, 14.85], [-2.12, 4.724, 14.81], [2.123, 4.734, 14.829], [-2.298, 2.771, 16.245], [2.332, 2.769, 16.247], [0.01, 0.735, 16.236], [0.0, 5.421, 16.291], [0.036, 3.077, 17.532], [0.031, 7.592, 17.805], [-2.256, 4.989, 17.693], [2.261, 4.984, 17.654], [2.232, 2.801, 19.138], [-2.172, 2.767, 19.121], [0.015, 5.135, 19.156], [-0.022, 0.736, 19.158], [2.225, 5.023, 20.657], [-2.281, 5.015, 20.521], [0.049, 7.493, 20.52], [0.027, 2.979, 20.684]]}}, {"contact_face": "(110)", "contact_strains_percent": [3.8, -2.1], "area_angstrom2": 81.0, "formula": "Cd32Cu36Ga20Sc24Se20Te16", "electron_barrier_eV": -0.34, "hole_barrier_eV": 1.44, "interface_energy_J_per_m2": -0.13, "rough_electron_barriers_at_the_semiconductors_upper_and_lower_faces_from_the_field_in_its_middle_eV": [-0.54, -0.15], "depth_of_the_deepest_atom_whose_bonding_differs_from_the_bulks_angstrom": 4.6, "k_mesh": [4, 2, 1], "largest_force_eV_per_angstrom": 0.077, "relaxation_settled": true, "thickest_mixed_layer_angstrom": 1.5, "contact_atoms": 80, "contact_atoms_over_3.6_angstrom_from_the_semiconductors": 58, "structure_from_the_learned_potential": {"lattice_angstrom": [[4.5, 4.501, 0.0], [-9.0, 9.002, 0.0], [4.019, -0.013, 41.658]], "species": ["Ga", "Ga", "Ga", "Sc", "Sc", "Cu", "Cu", "Sc", "Cu", "Cu", "Cu", "Cu", "Ga", "Cu", "Ga", "Cu", "Cu", "Ga", "Sc", "Sc", "Sc", "Cd", "Se", "Se", "Se", "Sc", "Cd", "Se", "Cd", "Cd", "Te", "Te", "Te", "Te", "Cd", "Cd", "Cd", "Cd", "Se", "Se", "Se", "Se", "Cd", "Cd", "Cd", "Cd", "Te", "Te", "Te", "Te", "Cd", "Cd", "Cd", "Cd", "Se", "Se", "Se", "Se", "Cd", "Cd", "Cd", "Cd", "Te", "Te", "Te", "Te", "Cd", "Cd", "Cd", "Cd", "Se", "Se", "Se", "Se", "Cd", "Cd", "Cd", "Cd", "Te", "Te", "Te", "Te", "Cd", "Cd", "Cd", "Cd", "Sc", "Sc", "Se", "Se", "Se", "Se", "Sc", "Sc", "Ga", "Cu", "Sc", "Ga", "Cu", "Cu", "Cu", "Cu", "Sc", "Cu", "Sc", "Cu", "Cu", "Sc", "Ga", "Ga", "Ga", "Cu", "Sc", "Sc", "Sc", "Cu", "Cu", "Cu", "Cu", "Cu", "Cu", "Ga", "Ga", "Ga", "Sc", "Sc", "Sc", "Cu", "Cu", "Cu", "Cu", "Cu", "Cu", "Ga", "Ga", "Ga", "Sc", "Sc", "Sc", "Cu", "Cu", "Cu", "Cu", "Cu", "Cu", "Ga", "Ga", "Ga"], "cartesian_positions_angstrom": [[-2.41, 7.991, -18.349], [-5.381, 10.974, -18.203], [0.576, 4.903, -18.226], [-4.558, 5.657, -18.253], [-1.662, 2.851, -18.217], [1.02, 2.368, -18.249], [-2.754, 10.488, -18.2], [-7.687, 8.663, -17.978], [3.05, 4.521, -18.028], [-4.929, 8.427, -18.014], [-1.885, 5.554, -17.817], [-0.026, 7.27, -17.7], [-0.264, 1.349, -16.284], [-1.286, 8.94, -16.278], [-3.223, 4.196, -16.181], [-3.492, 7.074, -16.234], [1.751, 6.074, -16.221], [-6.014, 7.029, -16.165], [1.968, 3.181, -15.88], [-3.946, 9.874, -15.845], [-0.957, 6.089, -15.341], [-7.684, 8.67, -14.937], [-5.813, 10.593, -14.19], [-2.353, 8.238, -14.189], [1.113, 4.975, -14.144], [-4.873, 5.691, -13.977], [-0.964, 2.105, -13.842], [-2.541, 4.467, -13.745], [-2.2, 6.596, -11.734], [-6.586, 11.255, -11.653], [-4.847, 6.71, -11.139], [-0.208, 2.232, -11.033], [0.351, 6.763, -10.95], [-4.002, 11.319, -10.933], [-4.524, 9.074, -9.329], [-0.074, 8.958, -9.272], [-0.053, 4.565, -9.265], [-4.516, 13.455, -9.215], [-2.297, 8.98, -7.815], [-6.724, 9.024, -7.813], [2.22, 4.485, -7.814], [-2.294, 4.516, -7.821], [-2.25, 6.751, -6.324], [-2.25, 11.252, -6.324], [-6.75, 11.252, -6.324], [2.25, 6.751, -6.324], [0.0, 6.751, -4.631], [-4.5, 6.751, -4.631], [-4.5, 11.252, -4.631], [0.0, 2.25, -4.631], [0.0, 9.002, -2.94], [-4.5, 9.002, -2.94], [0.0, 0.0, -2.94], [0.0, 4.501, -2.94], [-2.25, 9.002, -1.47], [-6.75, 9.002, -1.47], [2.25, 4.501, -1.47], [-2.25, 4.501, -1.47], [-2.25, 6.751, 0.0], [-2.25, 11.252, 0.0], [-6.75, 11.252, 0.0], [2.25, 6.751, 0.0], [0.0, 6.751, 1.693], [-4.5, 6.751, 1.693], [-4.5, 11.252, 1.693], [0.0, 2.25, 1.693], [0.0, 9.002, 3.384], [-4.5, 9.002, 3.384], [0.0, 0.0, 3.384], [0.0, 4.501, 3.384], [-2.25, 9.002, 4.854], [-6.75, 9.002, 4.854], [2.25, 4.501, 4.854], [-2.25, 4.501, 4.854], [-2.25, 6.751, 6.324], [-2.25, 11.252, 6.324], [-6.75, 11.252, 6.324], [2.25, 6.751, 6.324], [-0.1, 6.448, 8.126], [-4.406, 6.98, 8.1], [-4.541, 11.103, 8.188], [0.008, 2.239, 7.99], [-7.722, 8.967, 9.139], [-0.156, 8.974, 9.208], [0.286, 4.146, 10.118], [-5.307, 8.564, 10.534], [-2.36, 6.767, 10.441], [-6.207, 11.597, 10.732], [-2.467, 4.168, 10.826], [-2.161, 9.347, 11.09], [4.243, 4.679, 11.414], [-0.23, 6.528, 12.055], [-2.949, 11.77, 12.383], [-1.962, 1.99, 12.517], [1.004, 3.794, 12.759], [-4.698, 7.424, 12.849], [-4.417, 4.714, 12.724], [-5.264, 10.084, 12.861], [1.195, 1.329, 12.941], [-2.25, 7.5, 13.077], [-6.53, 8.733, 14.523], [-0.428, 2.866, 14.587], [-0.652, 5.652, 14.542], [-3.935, 11.426, 14.853], [2.391, 2.603, 14.897], [-3.319, 6.124, 14.878], [2.039, 5.298, 14.866], [-3.716, 8.797, 14.929], [-5.878, 6.344, 14.914], [-2.89, 3.495, 14.905], [0.085, 0.439, 15.036], [-1.043, 8.327, 15.082], [-7.353, 7.951, 17.036], [-1.429, 1.997, 17.011], [-4.291, 4.928, 17.093], [-2.443, 9.795, 17.064], [3.46, 3.825, 17.04], [0.364, 6.717, 16.806], [-1.634, 4.674, 16.866], [-4.734, 7.553, 17.039], [1.229, 1.602, 17.085], [-2.16, 7.188, 17.065], [-5.114, 10.217, 17.062], [0.877, 4.184, 16.979], [2.365, 2.716, 19.196], [-0.583, 5.678, 19.129], [-3.629, 8.72, 19.202], [-6.258, 9.095, 19.161], [-0.273, 3.034, 19.181], [-3.209, 6.094, 19.241], [-1.006, 8.297, 19.177], [-4.001, 11.353, 19.195], [2.058, 5.363, 19.223], [-5.865, 6.45, 19.203], [0.134, 0.456, 19.18], [-2.867, 3.451, 19.149], [-1.342, 1.966, 21.397], [-4.449, 4.963, 21.303], [-7.299, 7.936, 21.31], [3.565, 3.809, 21.274], [0.503, 6.824, 21.259], [-2.616, 9.765, 21.483], [-4.643, 7.621, 21.415], [1.282, 1.562, 21.357], [-1.793, 4.638, 21.253], [-5.152, 10.187, 21.362], [0.886, 4.205, 21.305], [-2.088, 7.226, 21.37]]}, "structure_relaxed_in_r2scan": {"lattice_angstrom": [[4.5, 4.501, 0.0], [-9.0, 9.002, 0.0], [4.03, 0.006, 41.629]], "species": ["Ga", "Ga", "Ga", "Sc", "Sc", "Cu", "Cu", "Sc", "Cu", "Cu", "Cu", "Cu", "Ga", "Cu", "Ga", "Cu", "Cu", "Ga", "Sc", "Sc", "Sc", "Cd", "Se", "Se", "Se", "Sc", "Cd", "Se", "Cd", "Cd", "Te", "Te", "Te", "Te", "Cd", "Cd", "Cd", "Cd", "Se", "Se", "Se", "Se", "Cd", "Cd", "Cd", "Cd", "Te", "Te", "Te", "Te", "Cd", "Cd", "Cd", "Cd", "Se", "Se", "Se", "Se", "Cd", "Cd", "Cd", "Cd", "Te", "Te", "Te", "Te", "Cd", "Cd", "Cd", "Cd", "Se", "Se", "Se", "Se", "Cd", "Cd", "Cd", "Cd", "Te", "Te", "Te", "Te", "Cd", "Cd", "Cd", "Cd", "Sc", "Sc", "Se", "Se", "Se", "Se", "Sc", "Sc", "Ga", "Cu", "Sc", "Ga", "Cu", "Cu", "Cu", "Cu", "Sc", "Cu", "Sc", "Cu", "Cu", "Sc", "Ga", "Ga", "Ga", "Cu", "Sc", "Sc", "Sc", "Cu", "Cu", "Cu", "Cu", "Cu", "Cu", "Ga", "Ga", "Ga", "Sc", "Sc", "Sc", "Cu", "Cu", "Cu", "Cu", "Cu", "Cu", "Ga", "Ga", "Ga", "Sc", "Sc", "Sc", "Cu", "Cu", "Cu", "Cu", "Cu", "Cu", "Ga", "Ga", "Ga"], "cartesian_positions_angstrom": [[-2.405, 7.982, -18.364], [-5.377, 10.966, -18.19], [0.578, 4.893, -18.23], [-4.563, 5.66, -18.225], [-1.634, 2.833, -18.159], [1.035, 2.365, -18.219], [-2.747, 10.501, -18.216], [-7.703, 8.658, -17.951], [3.028, 4.486, -17.994], [-4.949, 8.422, -18.021], [-1.881, 5.546, -17.811], [0.008, 7.267, -17.697], [-0.246, 1.286, -16.286], [-1.303, 8.914, -16.288], [-3.212, 4.208, -16.196], [-3.495, 7.104, -16.237], [1.759, 6.034, -16.202], [-6.015, 7.011, -16.187], [1.954, 3.147, -15.85], [-3.946, 9.884, -15.862], [-0.948, 6.114, -15.358], [-7.681, 8.618, -14.89], [-5.775, 10.575, -14.169], [-2.365, 8.261, -14.176], [1.082, 4.936, -14.129], [-4.877, 5.705, -14.036], [-0.965, 2.137, -13.906], [-2.539, 4.474, -13.76], [-2.187, 6.557, -11.794], [-6.594, 11.294, -11.705], [-4.826, 6.723, -11.105], [-0.209, 2.238, -11.013], [0.349, 6.759, -10.913], [-4.021, 11.338, -10.884], [-4.525, 9.068, -9.331], [-0.085, 8.975, -9.282], [-0.059, 4.552, -9.259], [-4.516, 13.494, -9.201], [-2.303, 8.983, -7.786], [-6.719, 9.024, -7.779], [2.218, 4.488, -7.779], [-2.302, 4.516, -7.792], [-2.25, 6.751, -6.324], [-2.25, 11.252, -6.324], [-6.75, 11.252, -6.324], [2.25, 6.751, -6.324], [0.0, 6.751, -4.631], [-4.5, 6.751, -4.631], [-4.5, 11.252, -4.631], [0.0, 2.25, -4.631], [0.0, 9.002, -2.94], [-4.5, 9.002, -2.94], [0.0, 0.0, -2.94], [0.0, 4.501, -2.94], [-2.25, 9.002, -1.47], [-6.75, 9.002, -1.47], [2.25, 4.501, -1.47], [-2.25, 4.501, -1.47], [-2.25, 6.751, 0.0], [-2.25, 11.252, 0.0], [-6.75, 11.252, 0.0], [2.25, 6.751, 0.0], [0.0, 6.751, 1.693], [-4.5, 6.751, 1.693], [-4.5, 11.252, 1.693], [0.0, 2.25, 1.693], [0.0, 9.002, 3.384], [-4.5, 9.002, 3.384], [0.0, 0.0, 3.384], [0.0, 4.501, 3.384], [-2.25, 9.002, 4.854], [-6.75, 9.002, 4.854], [2.25, 4.501, 4.854], [-2.25, 4.501, 4.854], [-2.25, 6.751, 6.324], [-2.25, 11.252, 6.324], [-6.75, 11.252, 6.324], [2.25, 6.751, 6.324], [-0.08, 6.453, 8.064], [-4.417, 6.968, 8.063], [-4.512, 11.126, 8.149], [0.024, 2.27, 7.989], [-7.653, 8.987, 9.133], [-0.198, 8.962, 9.224], [0.313, 4.253, 10.165], [-5.289, 8.513, 10.585], [-2.482, 6.772, 10.515], [-6.243, 11.574, 10.745], [-2.476, 4.162, 10.777], [-2.21, 9.331, 11.098], [4.215, 4.67, 11.39], [-0.25, 6.548, 12.043], [-2.984, 11.77, 12.411], [-2.015, 1.984, 12.497], [1.023, 3.805, 12.829], [-4.709, 7.389, 12.862], [-4.433, 4.727, 12.706], [-5.273, 10.139, 12.916], [1.161, 1.327, 12.959], [-2.247, 7.508, 13.103], [-6.526, 8.719, 14.489], [-0.502, 2.814, 14.522], [-0.676, 5.625, 14.519], [-3.975, 11.419, 14.868], [2.333, 2.599, 14.944], [-3.329, 6.127, 14.859], [2.046, 5.308, 14.879], [-3.694, 8.8, 14.924], [-5.884, 6.359, 14.931], [-2.881, 3.516, 14.925], [0.1, 0.434, 15.077], [-1.033, 8.324, 15.078], [-7.355, 7.965, 17.02], [-1.402, 1.991, 17.0], [-4.284, 4.94, 17.069], [-2.433, 9.805, 17.064], [3.467, 3.819, 17.047], [0.362, 6.71, 16.774], [-1.617, 4.686, 16.868], [-4.739, 7.56, 17.04], [1.235, 1.597, 17.143], [-2.165, 7.199, 17.064], [-5.107, 10.221, 17.083], [0.893, 4.191, 17.022], [2.375, 2.728, 19.206], [-0.576, 5.698, 19.116], [-3.605, 8.713, 19.2], [-6.248, 9.095, 19.166], [-0.291, 3.03, 19.182], [-3.212, 6.077, 19.226], [-0.972, 8.319, 19.165], [-3.985, 11.358, 19.202], [2.088, 5.39, 19.233], [-5.867, 6.451, 19.198], [0.138, 0.452, 19.203], [-2.864, 3.455, 19.134], [-1.327, 1.971, 21.404], [-4.427, 4.956, 21.301], [-7.304, 7.966, 21.325], [3.557, 3.803, 21.272], [0.517, 6.816, 21.239], [-2.608, 9.774, 21.488], [-4.63, 7.624, 21.412], [1.312, 1.593, 21.37], [-1.766, 4.658, 21.238], [-5.141, 10.191, 21.35], [0.897, 4.209, 21.298], [-2.074, 7.229, 21.33]]}}], "notes_on_the_results": {"notes": ["in cells 1 and 2 the two interfaces together are rich in the semiconductor's anions, as the search could choose among a face's endings and add atoms; a real contact with fewer to draw on could have another barrier", "at electron barriers under 0.14 eV the Fermi level is inside r²SCAN's own conduction band, whose electrons may hold the barrier up", "in all of its cells the two crystals have mixed, so the interface isn't abrupt: the barrier there is that of the mixed layer found, and not of the contact's own crystal and face, and the interface energy includes the heat of that reaction, as far as this thin cell and short search let it go", "the search could add or remove atoms at the chemical potentials given, as if from a reservoir, and the interface energy includes what that gained; had the two crystals been their only source, with pure elements left over or the alloy's proportions shifted, the same cells would give 0.63 J/m², or less if those elements reacted in turn", "along (001) this ordered alloy is a stack of pure planes, and the search tried only three of each face's four endings, so which parent compound's layer meets the contact, and a surplus of up to a plane, may come from that limit or from only a slight preference"]}, "run_times": ["structure search with the learned potential PET-MAD, 2 runs (72 to 148 atoms): 494 to 785 s each on 16 vCPUs (AMD EPYC).", "r²SCAN relaxation in our DFT code, 2 runs (72 to 148 atoms): 94 to 227 s each on 16 vCPUs (AMD EPYC).", "r²SCAN single point in our DFT code (72 atoms): 176 s on 16 vCPUs (AMD EPYC).", "r²SCAN single point in our DFT code (148 atoms): 244 s on 16 vCPUs (AMD EPYC)."]}